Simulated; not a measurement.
{"formula": "Sn2P2Se6", "space_group": "P2_1/c", "property": "point defect", "of": {"defect": "F on Se's site", "site": ["Se", "4e", 0.1048, 0.1881, 0.9412]}, "method": {"name": "HSE06 supercell at one k-point, with the atoms held where r²SCAN+rVV10 left them after a search in PBEsol, and corrected for its size", "program": "VASP 6.6.1, with our DFT code for the band gap and the permittivities, and pydefect 0.10.1 for the correction"}, "notes": ["Charges from +1 to −1 were calculated, in a supercell of 60 atoms whose images lie 10.3 Å apart. There, at one mean-value k-point, away from Γ, VASP relaxed 13 defect structures with PBEsol, and then, with r²SCAN+rVV10, the best at each charge that the defect held. A relaxation stops, often at its first step in the second functional, once it is predicted to gain under 4 meV more in the first or 8 meV in the second, and that gain is counted. One that runs out of steps may have up to 50 meV left. The size correction (after Kumagai and Oba) uses a static permittivity of 29 to 60 by axis. Of three sites it is on the one that is lowest at a charge of +1, by 0.23 and 0.43 eV in PBEsol. Its other charges were started only there, and on another site its levels may differ.", "Only the nearest neighbours are listed, so longer bonds may be left out.", "The remaining notes are on the crystal's structure and ground state.", "The gap in r²SCAN+rVV10 is typically 20 to 30% too narrow, by our tests."], "caution": "Some of these results are doubtful; see the notes after them.", "structure": {"cell": {"a": 6.852, "b": 7.673, "c": 11.909, "beta": 124.36}, "sites": [["Sn", "4e", 0.2482, 0.128, 0.2891], ["P", "4e", 0.1224, 0.6062, 0.0673], ["Se", "4e", 0.1048, 0.1881, 0.9412], ["Se", "4e", 0.2912, 0.6985, 0.9646], ["Se", "4e", 0.3783, 0.0065, 0.7669]], "relaxed_in": "r²SCAN+rVV10", "starting_structure": "a measured one from the Crystallography Open Database"}, "values": {"host_band_gap_eV": 1.71, "stable_charges": null, "transition_levels": [{"charges": "+1/-1", "above_valence_band_eV": null, "below_conduction_band_eV": null}]}, "ground_state": {"method": "r²SCAN+rVV10", "program": "our DFT code", "energy_above_hull_meV_per_atom": 12, "magnetic_order": "none"}, "notes_on_the_results": {"notes": ["VASP then ran HSE06 on two of the defect's structures and on the perfect cell, with the atoms held. Those are the states that were stable in r²SCAN or might become so, and the hybrid hasn't tested any other charge. The valence-band top is the perfect cell's highest level, moved by r²SCAN's step from its k-point to the true top, and the gap of 1.7 eV is HSE06's by our DFT code. These values leave out spin–orbit coupling, which narrows the ground state's gap by 0.03 eV.", "As the Fermi level rises through the gap, the defect's charge seems to go from +1 to −1. (+1/−1) isn't settled: at a charge of 0, its electron might trap itself in so polar a crystal, and no distortion that would trap it was calculated. Whatever that state's energy, the charges +1 and −1 cross 1.00 eV above the valence-band top and 0.72 eV below the conduction-band bottom, so the donor level is at least that deep. The charge of −1 may not be stable at all, since the state at a charge of 0 may lie lower.", "Counting from the valence-band top, the study from r²SCAN+rVV10's energies, in the same gap, has (+1/−1) unsettled at 0.85 eV.", "At a charge of +1, it has 1 P at 1.60 Å, where Se had 1 P at 2.18 Å, and lies 0.7 Å off the site. At a charge of −1, it has 2 Sn at 2.11 to 2.31 Å, where Se had 1 P at 2.18 Å (of which 1 P is now 2.90 Å away), and lies 1.3 Å off the site, and one Sn atom has moved 0.8 Å towards the defect's site.", "Another form of this crystal is 2 meV per atom lower, so this one may be unstable to a distortion that this supercell can't hold."], "on_the_method": {"known_error": "Twenty donors' levels were 0.13 eV from measured ones on average, but the eight deeper than 0.1 eV were 0.3 off and the worst 1.2."}}, "run_times": {"this_property": ["Our DFT code, r²SCAN single point (20 atoms, 24 k-points): 20 s on 4 vCPUs (AMD EPYC).", "Our DFT code, r²SCAN single point (20 atoms, 72 k-points): 13 s on 16 vCPUs (AMD EPYC).", "Our DFT code, r²SCAN single point with band energies, 3 runs (20 atoms, 24 k-points): from 14 s (bands at 44 k-points) to 22 s (bands at 71 k-points) on 16 vCPUs (AMD EPYC), summing to 52 s.", "Our DFT code, HSE06 single point with band energies (20 atoms, 36 k-points, bands at 6 k-points): 5.8 min on 32 vCPUs (AMD EPYC).", "Our DFT code, r²SCAN single point with band energies (20 atoms, 36 k-points, bands at 4 k-points): 24 s on 4 vCPUs (AMD EPYC).", "Our DFT code, r²SCAN DFPT Γ-point phonons, permittivity and Born charges with their ground state (20 atoms, 36 k-points, further k-points of its own for the field's response): 3.4 min on 16 vCPUs (AMD EPYC).", "Our DFT code, r²SCAN DFPT Γ-point phonons with their ground state (20 atoms, 120 k-points): 3.2 min on 16 vCPUs (AMD EPYC).", "pydefect, finite-size charge corrections, 35 runs: 2 to 3 s each on 4 vCPUs, summing to 91 s.", "Its runs, timed or not, include those on the perfect crystal, and the semilocal search for the defect's structures."]}}